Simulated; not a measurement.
{"formula": "MgMn2Pt3", "space_group": "P4/mmm", "property": "Bader charges", "method": {"name": "r²SCAN, with Bader's analysis of the density", "program": "our DFT code", "known_error": "In our tests on over 100 crystals, our DFT code's and VASP's mean charges of an element differed by 0.01 e in the median, and by about 0.3 e at most, in perchlorates, where our DFT code's match a calculation with all the electrons."}, "notes": ["Sites are numbered by element in the order of the structure's list, and are given only where an element's atoms differ by 0.05 e or more.", "A Bader charge is not an oxidation state: in a salt it's usually smaller, and in an alloy it also counts how the atoms share the space.", "Our own script averages the atoms' charges, and gives any maximum of the density on a bond between two like atoms of a non-metal or metalloid to those atoms.", "Electrons between the atoms, as in an electride, count as an atom's unless the density has a maximum there.", "The values leave out spin–orbit coupling.", "The remaining notes are on the crystal's structure and ground state.", "r²SCAN can give a metal moments that are too large, or that the real one lacks, and can choose the wrong order.", "r²SCAN's large moments on Mn made several metals' volumes over 5% too large in our tests."], "structure": {"cell": {"a": 2.88, "c": 10.839}, "sites": [["Mg", "1a", 0, 0, 0], ["Mn", "2g", 0, 0, 0.3334], ["Pt", "1d", 0.5, 0.5, 0.5], ["Pt", "2h", 0.5, 0.5, 0.1703]], "relaxed_in": "r²SCAN", "starting_structure": "a calculated one from the Alexandria database"}, "values": {"mean_charges_e": {"Mg": 1.61, "Mn": 0.98, "Pt": -1.19}, "charges_of_unlike_sites_e": {"Pt1": -0.97, "Pt2": -1.3}, "mean_basin_volumes_Å3": {"Mg": 5.1, "Mn": 10.2, "Pt": 21.4}}, "ground_state": {"method": "r²SCAN", "program": "our DFT code", "energy_above_hull_meV_per_atom": 18, "magnetic_order": "antiferromagnetic"}, "run_times": {"this_property": ["Our DFT code, r²SCAN single point with Bader charges (12 atoms, 486 k-points, spin-polarised): 22 s on 16 vCPUs (Intel Xeon)."]}}